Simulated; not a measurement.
{"formula": "HfIrGa", "space_group": "P-62m", "property": "orbital make-up of the electronic states", "method": {"name": "r²SCAN, with Löwdin's projections of the states", "program": "our DFT code", "known_error": "In our tests on 61 crystals, our DFT code and VASP agreed within 0.05 eV on a centre and 1 point on a share nine times in ten, but another choice of orbitals often changes a share by 10 to 60% of itself, and typically moves a centre by 0.1 eV, or by 0.3 for an early metal's d and 0.7 for a metal's p."}, "notes": ["Our DFT code projects the states on free atoms' orbitals, made orthogonal by Löwdin's method, and our own script averages over energy, so counts and shares are approximate.", "A shell's centre is the mean energy of the middle 80% of its filled states, over all its element's atoms, and its marks are the means around their 10% and 90% points. Its count includes its share of the bonds, so a formally empty shell has one too.", "Energies are from the Fermi level, and states are counted down to −12 eV, or −17 for Hf 5d, Ga 4s and Ga 4p. A shell may have gaps between its marks, so its centre is a mean and needn't be a level. Weight in a distant band can pull a mark far out, and the centre too.", "Densities of states are of both spins, and are converged to about 5%, except beside narrow peaks and in dips. Those at the Fermi level are averaged over about 0.1 eV, so beside a steep edge they take in its tail.", "The rest of the states lies in shells that aren't named, such as most elements' outer s, or in no orbital, as between the atoms. Most metals' empty p shells aren't projected on, so their neighbours' counts and shares take in part of that weight.", "These states are calculated without spin–orbit coupling, which would split Hf 5d and Ir 5d."], "caution": "The crystal's structure or ground state is in some doubt; see the notes after the results.", "values": {"filled_shells": {"Hf 5d": {"electrons_per_atom": 3.0, "centre_eV": -2.95, "lower_mark_eV": -6.4, "upper_mark_eV": -0.5}, "Ir 5d": {"electrons_per_atom": 7.9, "centre_eV": -3.26, "lower_mark_eV": -5.0, "upper_mark_eV": -1.6}, "Ga 4s": {"electrons_per_atom": 1.1, "centre_eV": -7.28, "lower_mark_eV": -9.4, "upper_mark_eV": -2.7}, "Ga 4p": {"electrons_per_atom": 2.4, "centre_eV": -3.43, "lower_mark_eV": -7.0, "upper_mark_eV": -0.6}}, "states_at_the_fermi_level_per_eV_per_atom": 0.31, "mean_states_per_eV_per_atom_in_ranges_from_the_fermi_level": {"−1.5 to 0 eV": 0.54, "−0.3 to 0 eV": 0.5, "0 to 0.3 eV": 0.19, "0 to 1.5 eV": 0.34}, "shares_at_the_fermi_level_percent": {"Ir 5d": 36, "Hf 5d": 31, "Ga 4p": 24, "Ga 4s": 1, "the rest": 7}, "states_at_the_fermi_level_per_eV_per_atom_of_its_element": {"Hf 5d": 0.29, "Ir 5d": 0.33, "Ga 4s": 0.012, "Ga 4p": 0.22}}, "structure": {"cell": {"a": 7.363, "c": 3.191}, "sites": [["Hf", "3f", 0.3854, 0, 0], ["Ir", "1a", 0, 0, 0], ["Ir", "2d", "1/3", "2/3", 0.5], ["Ga", "3g", 0.7209, 0, 0.5]], "relaxed_in": "r²SCAN", "starting_structure": "a calculated one, made by putting other elements into a structure from the Materials Project or the Crystallography Open Database and relaxing it with the learned potential PET-OMat"}, "ground_state": {"method": "r²SCAN", "program": "our DFT code", "energy_above_hull_meV_per_atom": 0, "magnetic_order": "ferromagnetic", "kind_of_order_is_decided_in_this_method": false}, "notes_on_the_results": {"notes": ["Within 1.5 eV of the Fermi level the density of states, per eV and atom and averaged over about 0.1 eV, is highest (0.88) at −0.85 eV. It stays above half of that from −1.23 to −0.58 eV. Within 1.5 eV of the Fermi level it is lowest (0.17) at +0.20 eV.", "The remaining notes are on the crystal's structure and ground state.", "The magnetic order is undecided, since the lowest states are too close to rank with confidence. DFT often gives a metal weak moments that the real one lacks, so this one's may not be real.", "Spin–orbit coupling takes the ground state's density of states at the Fermi level from 0.31 to 0.24 per eV per atom.", "Spin–orbit coupling takes the ground state's largest spin moment from 0.20 to 0.12 μB."]}, "run_times": {"this_property": ["Our DFT code, r²SCAN single point with density of states (9 atoms, 396 k-points, 2,541-point k-mesh for the density of states, spin-polarised): 76 s on 16 vCPUs (AMD EPYC)."]}}